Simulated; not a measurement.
{"formula": "Ba2Sr3Au2", "space_group": "C2/m", "property": "electric field gradients and quadrupole couplings", "method": {"name": "r²SCAN", "program": "dft", "known_error": "These runs use the DFT code's usual PAW data, as the ground state did."}, "notes": ["The gradients are for atoms at rest. Vzz is the tensor's principal value of largest size. A coupling is the size of eQVzz/h, for the isotope's tabulated quadrupole moment Q (Stone, IAEA, INDC(NDS)-0833, 2021). A site's number counts its element's sites in the structure's order.", "Spin–orbit coupling is left out, which can move the gradients at and beside Au. In our tests it moved some heavy elements' by next to nothing, and Bi's in Bi₂Se₃ by over half.", "The remaining notes are on the crystal's structure and ground state.", "r²SCAN can give a metal moments that are too large, or that the real one lacks, and can choose the wrong order."], "caution": "Some of these results are doubtful; see the notes after them.", "values": {"sites": {"Ba": {"Vzz_1e21_V_per_m2": -5.96, "asymmetry": 0.89, "isotope": "137Ba", "quadrupole_coupling_size_MHz": 34.0, "highest_NQR_line_MHz": 19.1}, "Sr1": {"Vzz_1e21_V_per_m2": 2.14, "asymmetry": 0.44, "isotope": "87Sr", "quadrupole_coupling_size_MHz": 15.8, "highest_NQR_line_MHz": 2.58}, "Sr2": {"Vzz_1e21_V_per_m2": 2.12, "asymmetry": 0.59, "isotope": "87Sr", "quadrupole_coupling_size_MHz": 15.6, "highest_NQR_line_MHz": 2.53}, "Au": {"Vzz_1e21_V_per_m2": 9.42, "asymmetry": 0.62, "Vzz_axis": "along b", "isotope": "197Au", "quadrupole_coupling_size_MHz": 125, "highest_NQR_line_MHz": 66.2}}}, "structure": {"cell": {"a": 14.618, "b": 4.353, "c": 10.779, "beta": 119.84}, "sites": [["Ba", "4i", 0.3229, 0, 0.2042], ["Sr", "2a", 0, 0, 0], ["Sr", "4i", 0.1206, 0, 0.424], ["Au", "4i", 0.3321, 0, 0.753]], "relaxed_in": "r²SCAN", "starting_structure": "a calculated one from the Alexandria database"}, "ground_state": {"method": "r²SCAN", "program": "dft", "energy_above_hull_meV_per_atom": null, "magnetic_order": "ferromagnetic", "kind_of_order_is_decided_in_this_method": false}, "notes_on_the_results": {"notes": ["By Löwdin's projections in the DFT code, Au's d orbitals hold 9.69 electrons, and dxy + dx²−y² − (dxz + dyz)/2 − dz² is 0.00, with z along the axis of Vzz. These counts move charge from anions to cations, so they compare only between sites with like neighbours, and to about 0.03 electron. A positive imbalance makes Vzz more positive, but uneven p orbitals, which aren't counted, often outweigh it.", "The gradient at Au is less sure than the known error says. Those of linear gold(I) were 11 to 38% too small, and those of square-planar gold(III) up to 1.9 mm/s off, most of all where the measured one is near zero.", "At Ba, Sr1 and Sr2, a coarser mesh of k-points may change the gradient by up to a quarter, or by 0.04 × 10²¹ V/m² where it is small.", "Where the asymmetry is near 1, Vzz's sign and axis say little.", "The remaining notes are on the crystal's structure and ground state.", "The magnetic order is undecided, since no order with opposed spins was tried.", "We don't give the energy above the hull, which is in doubt."]}, "run_times": {"this_property": ["r²SCAN single point with electric field gradients (7 atoms, 1,440 k-points, spin-polarised): 3.2 min on 16 vCPUs (Intel Xeon).", "r²SCAN single point with electric field gradients on a coarser k-mesh as a check (7 atoms, 735 k-points, spin-polarised): 4.1 min on 16 vCPUs (Intel Xeon).", "r²SCAN single point, 2 runs (7 atoms, 300 k-points, spin-polarised): 76 s to 2.8 min each on 16 vCPUs (AMD EPYC).", "Together these used 3.1 vCPU-hours."]}}